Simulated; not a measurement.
{"formula": "TiCo2Al5", "space_group": "I4/mmm", "property": "relaxed structure and formation energy", "method": {"name": "r²SCAN", "program": "dft", "known_error": "On alloys and other crystals with few anions or none in our tests, it missed measured formation enthalpies by 0.05 eV per atom and volumes by 1.5% on average. Its competing phases and elements may have used any of our builds. Put on one zero, their energies agreed within 0.13 meV per atom in nine of ten, but about one magnetic run in fifty ended in another state."}, "notes": ["A learned potential took the relaxation's first steps, and DFT finished it. No distortion of lower symmetry was looked for, except any that an order of spins or orbitals brings, so the crystal may be unstable against one.", "The hull is built from a list of measured and predicted phases of these elements, in the same method. Most of those were relaxed by a learned potential and then loosely by DFT, which in a few left the potential's cell as it was.", "In our tests the cohesive energies of 22 transition metals missed by 0.4 eV per atom on average, and a compound carries its elements' errors in proportion.", "The states at the Fermi level are averaged over about 0.1 eV.", "A label such as Al1 counts that element's sites, in the structure's order.", "The formation energy is relative to ω-Ti (lower in r²SCAN than its usual form), ferromagnetic fcc Co (lower in r²SCAN than its usual form) and fcc Al.", "Our list of phases has no other structure of this formula, so none was compared.", "r²SCAN puts the magnetic metals Cr, Fe and Co too low in energy beside many of their compounds, so one that has been made can seem unstable, most of all where that element is among its competing phases. In our tests, the formation energies of CoSb, Co₂P, Zr₂Co, HfCo₂, FeGe, FeSi and Cr₃Si lay about 0.1 to 0.2 eV per atom above measured ones, but those of Pt's alloys with Cr or Fe (CrPt₃, FePt, FePt₃ and Fe₃Pt) lay about as far below."], "structure": {"cell": {"a": 3.881, "c": 14.363}, "sites": [["Ti", "2a", 0, 0, 0], ["Co", "4e", 0, 0, 0.2427], ["Al", "2b", 0, 0, 0.5], ["Al", "8g", 0, 0.5, 0.1467]], "relaxed_in": "r²SCAN", "before_relaxation": {"source": "a calculated one from the Alexandria database", "space_group": "I4/mmm", "cell": {"a": 3.918, "c": 14.41}, "sites": [["Ti", "2a", 0, 0, 0], ["Co", "4e", 0, 0, 0.242], ["Al", "2b", 0, 0, 0.5], ["Al", "8g", 0, 0.5, 0.1462]]}}, "values": {"formation_energy_eV_per_atom": -0.47, "energy_above_hull_meV_per_atom": 19, "cohesive_energy_eV_per_atom": 4.48, "band_gap_eV": 0.0, "states_at_fermi_level_per_eV_per_atom": 0.47, "unenhanced_sommerfeld_coefficient_mJ_per_K2_per_mol_of_atoms": 1.11, "density_g_per_cm3": 4.62, "volume_Å3_per_atom": 13.52, "magnetic_order": "none", "dimensions_of_bonding": 3, "is_polar": false, "nearest_neighbours_Å": {"Co–Al": 2.38, "Ti–Al": 2.74}, "neighbours": {"Ti": "12 Al (4 at 2.74 and 8 at 2.86 Å) [cuboctahedron]", "Co": "8 Al (4 at 2.38 and 4 at 2.51 Å) and 4 Co at 2.75 Å [distorted cuboctahedron]", "Al1": "4 Ti at 2.74 Å and 8 Al at 2.86 Å [cuboctahedron]", "Al2": "4 Co (2 at 2.38 and 2 at 2.51 Å), 6 Al (4 at 2.74 and 2 at 2.86 Å) and 2 Ti at 2.86 Å"}, "shortest_distances_of_other_pairs_Å": {"Ti–Co": 3.49, "Ti–Ti": 3.88}, "lowest_mixture_of_other_formulas": [{"formula": "CoAl", "space_group": "Pm-3m", "share_of_atoms": 0.5, "formation_energy_eV_per_atom": -0.537, "structure_is_from": "the Materials Project"}, {"formula": "TiAl3", "space_group": "I4/mmm", "share_of_atoms": 0.5, "formation_energy_eV_per_atom": -0.44}], "energy_above_that_mixture_meV_per_atom": 19}, "notes_on_the_results": {"notes": ["The relaxed crystal is itself among the listed phases, one from Alexandria.", "Weak moments appear on a coarse mesh of k-points, but the finest leaves only a net 0.09 μB in its cell of 8 atoms, which counts as a trace."]}, "run_times": {"relaxation_and_ground_state": ["The learned potential PET-OMat, first guess at the structure, which DFT may not use (8 atoms): 6 s on 4 vCPUs (Intel Xeon).", "r²SCAN single point, 13 runs: from 6 s (8 atoms, 400 k-points, light settings) to 2.7 min (16 atoms, 196 k-points, spin-polarised, light settings) on 4 vCPUs, summing to 9.3 min.", "r²SCAN single point, 4 runs (16 atoms, spin-polarised, light settings): from 8 s to 15 s (both of those: 200 k-points) on 16 vCPUs (AMD EPYC), summing to 48 s.", "r²SCAN relaxation (8 atoms, 400 k-points, spin-polarised, 6 steps): 12 s on 16 vCPUs (AMD EPYC).", "r²SCAN single point with band energies (8 atoms, 400 k-points, bands at 184 k-points): 13 s on 4 vCPUs (AMD EPYC).", "Together these used 54 vCPU-minutes."]}}